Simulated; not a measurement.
{"formula": "V2O5", "space_group": "Pmmn", "property": "point defect", "of": {"defect": "Si on V's site"}, "method": {"name": "r²SCAN+rVV10 supercell at one k-point, searched from several starting structures in PBEsol, relaxed in VASP, given its energies by single points in our DFT code, corrected for its size, and set against HSE06's band edges, with VASP's changes of energy in a larger supercell of 224 atoms", "program": "VASP 6.6.1 for the supercells' structures, with our DFT code for their energies, our DFT code for the band edges and the permittivity, and pydefect 0.10.1 for the correction", "known_error": "Twenty-four acceptors' levels were 0.26 eV from measured ones on average, and mostly too deep; formation energies were 0.5 eV off for Schottky and Frenkel pairs, nearly all in halides, and a like calculation of neutral oxygen vacancies was 0.8 eV off; those tests had no larger supercell, with which 21 acceptors' error fell from 0.22 to 0.16 eV. All those tests but the oxygen vacancies' had VASP's energies for the supercells, and not our DFT code's. The cells weren't relaxed again in our DFT code, which would usually change the energies only slightly. A capture's relaxation and emission peak are more sensitive to that."}, "notes": ["Charges from +3 to −1 were calculated, in a supercell of 112 atoms whose images lie 11.0 Å apart. There, at one mean-value k-point, away from Γ, VASP relaxed 26 defect structures with PBEsol, and then, with r²SCAN+rVV10, the best at each charge that the defect held. A relaxation stops, often at its first step in the second functional, once it is predicted to gain under 4 meV more in the first or 8 meV in the second, and that gain is counted. One that runs out of steps may have up to 50 meV left. The size correction (after Kumagai and Oba) uses a static permittivity of 5 to 27 by axis.", "This Si has no valence electron left to give once the defect's charge is −1, so at +1 the further holes are on the host's atoms. Only the nearest neighbours are listed, so longer bonds may be left out. In such a compound of V, HSE06's gap may be too wide as well as too narrow, and the levels' depths err with it. The edges' error also passes into the formation energies of charged states, and of those with a shallow or localised carrier.", "The remaining notes are on the crystal's structure and ground state.", "A real form can lie above another if it is made at high pressure or temperature. DFT can also misrank two forms, as r²SCAN puts rutile above anatase, and hcp Co above bcc.", "In our tests on thirteen oxides of pentavalent V, the gap in r²SCAN was from 13% narrower than the measured one to 30% wider, and more often wider."], "caution": "Some of these results are doubtful; see the notes after them.", "values": {"host_band_gap_eV": 3.26, "stable_charges": [2, 1, 0, -1], "transition_levels": [{"charges": "+2/+1", "above_valence_band_eV": 1.24, "below_conduction_band_eV": 2.03}, {"charges": "+1/0", "above_valence_band_eV": 1.59, "below_conduction_band_eV": 1.67}, {"charges": "0/-1", "above_valence_band_eV": 1.99, "below_conduction_band_eV": 1.28}], "formation_energy_with_fermi_level_at_valence_band_top_eV": {"+2": -0.02, "+1": 1.22, "0": 2.81, "-1": 4.8}, "formation_energy_with_fermi_level_in_mid_gap_eV": 2.81, "growth_for_these_energies": {"favours_the_defect": "most", "chemical_potentials_from_elements_at_0_K_eV": {"Si": -6.97, "V": -5.98}, "in_equilibrium_with": ["solid V₃O₇ from the Materials Project", "solid SiO₂ from the Materials Project"]}, "unpaired_electrons": {"+2": 1, "+1": 0, "0": 1, "-1": 0}, "capture_of_a_carrier": {"charge_before": -1, "captures": "hole", "zero_phonon_line_eV": 1.99, "relaxation_energy_eV": null, "mean_phonon_energy_meV": null, "huang_rhys_factor": null, "classical_barrier_to_nonradiative_capture_eV": null, "emission_peak_if_radiative_eV": null, "emission_width_at_300_K_eV": null}}, "structure": {"origin_choice": 2, "cell": {"a": 3.535, "b": 11.564, "c": 4.222}, "sites": [["V", "4e", 0.25, 0.1018, 0.1118], ["O", "2a", 0.25, 0.25, 1.0064], ["O", "4e", 0.25, 0.1032, 0.4852], ["O", "4e", 0.25, 0.5687, 0.9962]], "relaxed_in": "r²SCAN+rVV10", "starting_structure": "a calculated one from the Materials Project"}, "ground_state": {"method": "r²SCAN+rVV10", "program": "our DFT code", "energy_above_hull_meV_per_atom": 13, "magnetic_order": "none"}, "notes_on_the_results": {"notes": ["Aligned by the mean electrostatic potential, HSE06's valence-band top lies 0.66 eV below r²SCAN+rVV10's, and its conduction-band bottom 0.59 eV above r²SCAN+rVV10's, whose gap is 2.01 eV with the supercell's settings. Unless it is said below, a deep level stays put while those edges move, so its depth changes by that edge's shift.", "The formation energies and levels are from single points in our DFT code with r²SCAN+rVV10, at the same k-point, on the structures that VASP relaxed: the perfect cell's and the defect's at charges of +3, +2, +1, 0 and −1. The elements' energies are our DFT code's too, as the chemical potentials are. The structures, the spins, the orbitals that decide which states count, the changes in the larger supercell and the relaxation that follows a capture are VASP's. So are r²SCAN's own gap and band edges above, and the energy by which the perfect crystal traps a carrier, which therefore compares only roughly with the energies here.", "With r²SCAN+rVV10, VASP also relaxed the states that are stable or nearly so in a larger supercell, of 224 atoms whose images lie 14.3 Å apart, and corrected them likewise. That changed their energies by +0.01 eV at +2, 0.00 eV at +1, −0.02 eV at 0 and 0.00 eV at −1. The results include those changes, while the structures, the relaxation that follows a capture and any other state's energy are the first cell's. Counting from the valence-band top, the first cell alone gave (+2/+1) at 1.24 eV; (+1/0) at 1.61 eV; (0/−1) at 1.96 eV.", "At a charge of −1, it has 5 O at 1.59 to 1.82 Å, where V had 4 O at 1.58 to 1.87 Å, and lies 0.3 Å off the site. At a charge of 0, with one unpaired electron and 75% of the atoms' spin on one O, it has 5 O at 1.67 to 1.77 Å, where V had 4 O at 1.58 to 1.87 Å. At a charge of +1, it has 6 O at 1.73 to 1.82 Å, where V had 4 O at 1.58 to 1.87 Å, and lies 0.7 Å off the site, and one O atom has moved 1.0 Å off its site, and two O have formed a bond of 1.50 Å. At a charge of +2, with one unpaired electron and 84% of the atoms' spin on two O, it has 6 O at 1.69 to 1.87 Å, where V had 4 O at 1.58 to 1.87 Å, and lies 0.9 Å off the site, and one O atom has moved 1.0 Å off its site, and two O have formed a bond of 1.39 Å.", "At a charge of −1 the defect can capture a hole from the valence-band top, which frees 1.99 eV. The energy that the atoms then give to phonons is uncertain, since before they move the captured carrier may lie partly in a band, so it isn't given, and nor is what follows from it. Any error in HSE06's gap passes into these energies. The hole is taken from its band's edge, though by this method it first traps itself in this crystal, by 0.38 eV, which would lower the zero-phonon line by as much.", "With the Fermi level at the valence-band top, the formation energy is 1.39 eV at a charge of +3. By these runs that charge is never stable, and in a larger cell the defect may not keep it.", "O₂ is taken as no richer than at 1000 K and 1 bar, and all else is at 0 K. With the Fermi level less than 0.01 eV above the valence-band top its energy is below zero, so it would form until it had pushed the Fermi level back.", "The remaining notes are on the crystal's structure and ground state.", "The crystal's relaxation moved far from the starting structure.", "The crystal lies 13 meV per atom above another structure of this formula, one from our own calculations in space group P4/n."]}, "run_times": {"this_property": ["Our DFT code, r²SCAN single point, 2 runs (14 atoms): 8 s (48 k-points) and 14 s (224 k-points) on 4 vCPUs (AMD EPYC).", "Our DFT code, r²SCAN single point with band energies (14 atoms, 48 k-points, bands at 97 k-points): 6 s on 16 vCPUs (AMD EPYC).", "Our DFT code, r²SCAN single point with band energies, 3 runs (14 atoms): from 8 s (48 k-points, bands at 8 k-points) to 13 s (120 k-points, bands at 4 k-points) on 4 vCPUs (AMD EPYC), summing to 31 s.", "Our DFT code, HSE06 single point with band energies (14 atoms, 64 k-points, bands at 3 k-points): 50 s on 16 vCPUs (AMD EPYC).", "Our DFT code, r²SCAN DFPT Γ-point phonons, permittivity and Born charges with their ground state (14 atoms, 100 k-points, further k-points of its own for the field's response): 26 s on 16 vCPUs (AMD EPYC).", "pydefect, finite-size charge corrections, 32 runs: 2 to 5 s each on 4 vCPUs, summing to 1.7 min.", "Our DFT code, r²SCAN+rVV10 single point, 6 runs (112 atoms, 1 k-point): from 59 s (charged cell) to 2.7 min (spin-polarised, charged cell) on 4 vCPUs (Intel Xeon), summing to 10 min.", "Our DFT code, r²SCAN+rVV10 single point with band energies (14 atoms, 120 k-points, bands at 4 k-points): 16 s on 4 vCPUs (Intel Xeon).", "Its runs, timed or not, include those on the perfect crystal, and any on an element, but not those behind its hull of competing phases."]}}